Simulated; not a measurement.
{"series": "Capture at the (+2/+1) level of S_C in diamond, alone and with a neighbouring defect", "what_changes": "the neighbour", "about": "These values are gathered from the members' own records, and the series may have further members that aren't given here. A pair of members is compared in the methods that have both. The methods disagree on it if two put it in opposite orders, each by more than any stated margin, and it's otherwise too close to tell if one is within that margin. Signs are counted likewise. A percentage is null where the mean size is within the margin. Agreement between methods doesn't show that they're right.", "quantities": [{"quantity": "the level above the valence band, in eV", "methods_and_checks": ["DFT, in supercells of 120 to 224 sites, with the screened hybrid HSE06, r²SCAN with 1/ε∞ of exact exchange (DD-r²SCAN), the middle-range hybrid HISS and plain r²SCAN. Each has its own band edges and its own curves, along the line between the two charges' minima. A small v is a vacancy. HSE06's levels passed their lab check, missing 55 measured ones, mostly in Si, Ge and GaN, by 0.13 eV on average (10% of the gap), while HISS's and r²SCAN's failed it. HSE06's differences within a host missed by 0.14 eV, nearly their own mean size, its only three in oxides were about 0.4 eV too shallow, and no gate oxide or silicon nitride was checked."], "members": [{"member": "S_C", "HSE06": 2.47, "DD-r²SCAN": 2.55, "HISS": 2.88, "r²SCAN": 1.88}, {"member": "S_C–C_i", "note": "It's outside the gap in r²SCAN.", "HSE06": 0.19, "DD-r²SCAN": 0.2, "HISS": 0.37}, {"member": "N_C–S_C", "DD-r²SCAN": 0.81, "HISS": 0.88, "r²SCAN": 0.24}, {"member": "O_C–S_C", "note": "Its own record has further notes.", "HSE06": 1.29, "HISS": 1.58, "r²SCAN": 0.7}, {"member": "Mg_C–S_C", "note": "Its own record has further notes. It's outside the gap in r²SCAN.", "HSE06": 0.26, "DD-r²SCAN": 0.44, "r²SCAN": -0.22}, {"member": "S_C–Si_C", "note": "Its own record has further notes.", "HSE06": 2.53, "DD-r²SCAN": 2.63, "HISS": 2.93, "r²SCAN": 1.99}, {"member": "S_C–S_C", "note": "Its own record has further notes.", "HSE06": 2.95, "DD-r²SCAN": 3.05, "HISS": 3.48, "r²SCAN": 2.29}, {"member": "Ge_C–S_C", "note": "Its own record has further notes.", "HSE06": 2.31, "DD-r²SCAN": 2.4, "HISS": 2.73, "r²SCAN": 1.74}, {"member": "S_C–Sn_C", "note": "Its own record has further notes.", "HSE06": 2.11, "DD-r²SCAN": 2.22, "HISS": 2.55, "r²SCAN": 1.56}]}, {"quantity": "the mean of the two charges' relaxation energies, in eV", "methods_and_checks": ["DFT, in supercells of 120 to 224 sites, with the screened hybrid HSE06, r²SCAN with 1/ε∞ of exact exchange (DD-r²SCAN), the middle-range hybrid HISS and plain r²SCAN. Each has its own band edges and its own curves, along the line between the two charges' minima. A small v is a vacancy. These missed their lab check: 20 in HSE06, mostly in GaN, were too large by 0.17 eV on average (53% of their mean), as an offset and not a factor, though changes within a host were good to 28%."], "members": [{"member": "S_C", "HSE06": 0.48, "DD-r²SCAN": 0.49, "HISS": 0.52, "r²SCAN": 0.44}, {"member": "S_C–C_i", "HSE06": 0.14, "DD-r²SCAN": 0.14, "HISS": 0.14, "r²SCAN": 0.13}, {"member": "N_C–S_C", "HSE06": 0.48, "DD-r²SCAN": 0.49, "HISS": 0.52, "r²SCAN": 0.45}, {"member": "O_C–S_C", "note": "Its own record has further notes.", "HSE06": 1.21, "DD-r²SCAN": 1.25, "HISS": 1.48, "r²SCAN": 1.05}, {"member": "Mg_C–S_C", "note": "Its own record has further notes. In HSE06, DD-r²SCAN and HISS Mg_C–S_C(+1) changes its electronic state on the way to the conduction band, probably as its remaining hole hops to the carrier's atom.", "HISS": 0.32, "r²SCAN": 0.24}, {"member": "S_C–Si_C", "note": "Its own record has further notes.", "HSE06": 0.69, "DD-r²SCAN": 0.69, "HISS": 0.75, "r²SCAN": 0.62}, {"member": "S_C–S_C", "note": "Its own record has further notes.", "HSE06": 0.28, "DD-r²SCAN": 0.27, "HISS": 0.3, "r²SCAN": 0.24}, {"member": "Ge_C–S_C", "note": "Its own record has further notes.", "HSE06": 0.71, "DD-r²SCAN": 0.72, "HISS": 0.74, "r²SCAN": 0.68}, {"member": "S_C–Sn_C", "note": "Its own record has further notes.", "HSE06": 0.64, "DD-r²SCAN": 0.66, "HISS": 0.68, "r²SCAN": 0.63}]}, {"quantity": "the classical barrier to capturing an electron, in eV, where the level is in the gap and the curves give one under 2.5", "methods_and_checks": ["DFT, in supercells of 120 to 224 sites, with the screened hybrid HSE06, r²SCAN with 1/ε∞ of exact exchange (DD-r²SCAN), the middle-range hybrid HISS and plain r²SCAN. Each has its own band edges and its own curves, along the line between the two charges' minima. A small v is a vacancy. These missed their lab check: half of 16 in HSE06 were 0.12 to 2.3 eV where the measured activation energy is under 0.09, so a high one doesn't show that the real capture is slow."], "members": [{"member": "S_C", "note": "HSE06's is over 2.5."}, {"member": "S_C–C_i", "note": "HSE06's is over 2.5."}, {"member": "N_C–S_C", "note": "HSE06's is over 2.5."}, {"member": "O_C–S_C", "note": "Its own record has further notes. HSE06's is not found, as too few points count."}, {"member": "Mg_C–S_C", "note": "Its own record has further notes. HSE06's is over 2.5. In HSE06 Mg_C–S_C(+1) changes its electronic state on the way to the conduction band, probably as its remaining hole hops to the carrier's atom."}, {"member": "S_C–Si_C", "note": "Its own record has further notes. HSE06's is not found, as the level stops moving."}, {"member": "S_C–S_C", "note": "Its own record has further notes. HSE06's is over 2.5."}, {"member": "Ge_C–S_C", "note": "Its own record has further notes. HSE06's, DD-r²SCAN's, HISS's and r²SCAN's rest on an extended curve."}, {"member": "S_C–Sn_C", "note": "Its own record has further notes. HSE06's, DD-r²SCAN's, HISS's and r²SCAN's rest on an extended curve."}]}, {"quantity": "the classical barrier to capturing a hole, in eV, where the level is in the gap and the curves give one under 2.5", "methods_and_checks": ["DFT, in supercells of 120 to 224 sites, with the screened hybrid HSE06, r²SCAN with 1/ε∞ of exact exchange (DD-r²SCAN), the middle-range hybrid HISS and plain r²SCAN. Each has its own band edges and its own curves, along the line between the two charges' minima. A small v is a vacancy. These missed their lab check: half of 16 in HSE06 were 0.12 to 2.3 eV where the measured activation energy is under 0.09, so a high one doesn't show that the real capture is slow."], "members": [{"member": "S_C", "note": "HSE06's is over 2.5."}, {"member": "S_C–C_i", "HSE06": 0.01, "DD-r²SCAN": 0.01}, {"member": "N_C–S_C", "HSE06": 0.03, "r²SCAN": 0.02}, {"member": "O_C–S_C", "note": "Its own record has further notes.", "r²SCAN": 0.01}, {"member": "Mg_C–S_C", "note": "Its own record has further notes. DD-r²SCAN's and HISS's rest on an extended curve.", "HSE06": 0.0, "DD-r²SCAN": 0.02, "HISS": 0.07}, {"member": "S_C–Si_C", "note": "Its own record has further notes."}, {"member": "S_C–S_C", "note": "Its own record has further notes. HSE06's is not found, as the level stops moving."}, {"member": "Ge_C–S_C", "note": "Its own record has further notes. HSE06's is over 2.5."}, {"member": "S_C–Sn_C", "note": "Its own record has further notes. HSE06's is not found, as the level stops moving."}]}]}